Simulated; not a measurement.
{"property": "core-level binding energies and their shifts (XPS)", "surface": "amorphous SiO₂ with 4.1 OH per nm²", "species": "AlMe3 (trimethylaluminium), adsorbed whole. Its Al is bonded to 1 O of the surface.", "structure_from": "r²SCAN+rVV10 in our DFT code relaxed it, after a search with a learned potential. It's the lowest structure found in which the adsorbate stays whole, but the search also met a lower product of a reaction. In that functional it lies at -1.15 eV from the clean slab and the free adsorbate.", "series": ["Core levels after adsorption of the methylaluminium chlorides on amorphous SiO₂ with 4.1 OH per nm², changing the number of Cl", "Core levels after adsorption of compounds of Al on amorphous SiO₂ with 4.1 OH per nm², changing the ligands", "Core levels after adsorption of the compounds MMe3 on amorphous SiO₂ with 4.1 OH per nm², changing the central atom M", "Core levels after adsorption of AlMe3 on hydroxylated amorphous oxides, changing the oxide", "Core levels after adsorption of AlMe3 on hydroxylated SiO₂, changing its form and face", "Core levels after adsorption of AlMe3 on the metals, nitrides and oxides that meet in selective deposition, changing the surface", "Core levels after adsorption of AlMe3 on amorphous SiO₂, changing how the surface is ended"], "slab": "The slab was cut from a glass that the learned potential PET-MAD-S 1.6 quenched from the melt, and that r²SCAN+rVV10 relaxed to zero stress. Its lower part is held, and the cut bonds there are capped with H or OH. That potential chose which silanols to condense, and annealed the top, and r²SCAN+rVV10 then chose among several forms. Here its cell has 60 O, 29 Si, 21 H, Al and 3 C in all, on 1.45 nm², which makes 0.69 of the added species per nm². This is one patch of 1.5 nm² of one glass, whose sites differ from each other and from other patches'. It has strained small rings, and hollows about 5 Å deep. The clean face is metastable, as a rearranged form of a slab of 101 atoms lies about 1.6 eV lower in r²SCAN+rVV10.", "definition": "A binding energy is the energy that takes one electron out of that atom's core shell, with the other electrons relaxed and the nuclei held, as in the main line of an X-ray photoelectron spectrum (XPS). It counts from the clean face's vacuum level, with the substrate's own lines held where they are on the clean face, as spectra are aligned in practice. A measured spectrum counts from the sample's Fermi level, and so lies several eV lower, so it's the distances between the lines here, the substrate's included, that compare with one. A shift is this line less the other, so that a positive one is a higher binding energy. Its initial-state part is the change in the depth of the shell's Kohn–Sham level without a hole, and its final-state part is the rest, which is negative where the hole is better screened. Satellites, multiplets and vibrations are left out.", "method": "Plane-wave PAW DFT in VASP 6.6.1, in r²SCAN, HSE06 and PBEsol, all on that one structure, with a cutoff of 450 eV, real-space projectors, Gaussian smearing of 0.05 eV, the Γ point, and the Coulomb kernel cut off across the vacuum. The PAW files are O, Si_GW, H, Al_GW and C. Each energy is the difference of two self-consistent total energies, with and without the hole (ΔSCF). The hole is spherical and has no spin, and the rest of the core is frozen. The runs have no spin. The electron leaves the slab. Our own classical correction turns the thin slab, with a hole in every cell, into a thick solid with one hole. It treats the hole as a charge in a layered dielectric (after Komsa and Pasquarello, Phys. Rev. Lett. 110, 095505, 2013), whose permittivity is the slab's own answer to a field in r²SCAN. With a hole the bands' fillings are held, with few or no empty bands, so VASP's warnings of too few bands and of their order are expected. The energy is minimised until a step gains under 3 meV, or for at most 16 steps (twice, if those still gain over 30), in PBEsol from the ground state's orbitals, and then in each other functional from the last one's. That aims at the state which grows out of the ground state, though where the hole pulls an empty level down, electrons can drift into it. Charges are Bader's, from critic2, and count the hole's own. They're only a rough guide to a shift, since a hole makes its atom's basin swell, and the border between two atoms of one element moves easily. So a species' gain of Bader electrons overstates what the hole draws from the slab, most of all where its atom is bonded to the surface. A bond here is a distance within about 0.4 Å of the sum of two covalent radii.", "scale": "The calculation gives only differences, so each functional is made to match one measured line of each element, which no shift depends on: Al 2p3/2 at 72.7 eV from the Fermi level in aluminium (as given by Preobrajenski et al., 2021), with HSE06 made to match r²SCAN on AlCl3 gas instead; C 1s at 290.84 eV in CH4 gas (as given by Wang and Chong, 2025); O 1s at 539.9 eV in H2O gas (as given by Ozaki et al., 2016); Si 2p3/2 at 107.1 eV in SiH4 gas (our estimate from the 107.3 eV that Ozaki et al., 2016 give for Si 2p, which we take for the doublet's centre). ", "known_errors": "Our lab check was on OH, water and small molecules on oxides, half of them on TiO₂. r²SCAN missed 14 measured shifts between two lines of one element in one sample by 0.30 eV on average, or 11% of their mean size (HSE06 by 0.31 eV and PBEsol by 0.29 eV), and by 1.1 at most, and had the right sign in 14 of the 14 of 0.2 eV or more. It missed 4 distances between lines of unlike elements by 0.34 eV on average, or 0.16% (HSE06 by 0.26 eV and PBEsol by 0.53 eV), and by 0.5 at most. That met our own marks. It had no case like this one, with such a species on this sort of substrate, so these values' errors may be larger. The scale of Al is set in a metallic crystal, and carries over to other materials less well. On such scales r²SCAN's binding energies of gases were off from measurements by -0.1 to +0.1 eV for Sn, -1.2 to -0.3 eV for Ti, -1.1 to -0.3 eV for Cr, +0.3 to +0.4 eV for Fe and +0.2 to +0.9 eV for Co (at most 0.3%), and no other element was tested. A distance between such a line and another element's has that error too, and shifts between like compounds should be surer. On the molecules by which we chose the PAW files, r²SCAN's shifts differed on average from those of all-electron PySCF, whose whole core relaxes, by 0.15 eV for Al (6%; 6 molecules; 0.09 eV in the final-state part alone), 0.05 eV for C (1%; 10 molecules; 0.03 eV in the final-state part alone), 0.03 eV for O (2%; 8 molecules; 0.05 eV in the final-state part alone) and 0.18 eV for Si (7%; 6 molecules; 0.11 eV in the final-state part alone). In tests on a few insulators and semiconductors, a line moved by 0.03 eV on average and 0.16 at most with the holes twice as far apart, at the same coverage (21 holes, in PBEsol); by 0.03 eV on average and 0.10 at most with a thicker slab (9 holes, in PBEsol); by 0.01 eV on average and 0.08 at most with a finer k-mesh (15 holes, in PBEsol); by 0.03 eV on average and 0.13 at most with a cutoff of 600 eV and exact projectors (9 holes, in r²SCAN). Between our thin slabs of one compound, the distance of the substrate's own lines from each other varies by up to about 0.4 eV (0.7 in SrTiO₃). No shift of a surface species from a free molecule was checked against measurements, and such a one also has the error of the face's vacuum level. The lines are for this coverage, and include the field of the species in the other cells. In three PBEsol tests outside metals, a quarter of the coverage moved a line by 0.14 to 0.37 eV, or 14 to 27% of the species' change to the vacuum level. A line also depends on its structure: bonds 0.02 Å shorter moved one molecule's Hf 4f by 0.22 eV.", "substrate": {"about": "Its own lines are of a hole on one atom near the clean slab's middle, which is only 5 Å under its outermost atoms, moved by their initial-state shifts to the mean of that element's atoms there.", "binding_energy_eV": {"Si 2p3/2": {"r²SCAN": 108.86, "HSE06": 108.91, "PBEsol": 108.59}, "O 1s": {"r²SCAN": 538.2, "HSE06": 538.17, "PBEsol": 538.16}}, "standard_deviation_of_those_atoms'_levels_in_r²SCAN_eV": {"Si": 0.18, "O": 0.16}, "electronic_permittivity_in_the_slab's_middle_in_r²SCAN": 2.3, "change_of_the_vacuum_level_from_the_clean_face's_in_r²SCAN_eV": 0.5}, "lines": [{"line": "Al 2p3/2", "atom": "Al1", "which_is": "Al in AlMe3, bonded to 3 C, and to O of the surface", "atoms_like_it_with_itself": 1, "bond_lengths_ang": {"C": [1.96, 1.97, 2.01], "surface O": [1.99]}, "height_over_the_clean_face's_outermost_heavy_atom_ang": 1.8, "binding_energy_eV": {"r²SCAN": 77.7, "HSE06": 77.64, "PBEsol": 77.61}, "shifts": [{"from": "free AlMe3's Al bonded to 3 C", "eV": {"r²SCAN": -1.64, "HSE06": -1.66, "PBEsol": -1.7}, "initial-state_part_in_r²SCAN_eV": -0.84, "final-state_part_in_r²SCAN_eV": -0.8}], "in_r²SCAN": {"bader_charge_without_and_with_the_hole_e": [2.31, 2.42], "species'_gain_of_bader_electrons_with_the_hole": 0.11, "correction_for_the_hole's_images_already_included_eV": 2.56}}, {"line": "C 1s", "atom": "C2", "which_is": "C in AlMe3, bonded to 3 H and Al", "atoms_like_it_with_itself": 2, "bond_lengths_ang": {"H": [1.09, 1.09, 1.1], "Al": [1.96]}, "height_over_the_clean_face's_outermost_heavy_atom_ang": 2.8, "binding_energy_eV": {"r²SCAN": 288.09, "HSE06": 288.12, "PBEsol": 288.17}, "shifts": [{"from": "free AlMe3's C bonded to 3 H and Al", "eV": {"r²SCAN": -1.37, "HSE06": -1.36, "PBEsol": -1.37}, "initial-state_part_in_r²SCAN_eV": -0.87, "final-state_part_in_r²SCAN_eV": -0.5}], "in_r²SCAN": {"bader_charge_without_and_with_the_hole_e": [-0.74, -1.36], "species'_gain_of_bader_electrons_with_the_hole": 0.05, "range_of_the_like_atoms'_initial-state_shifts_from_this_one_eV": [0.0, 0.13], "correction_for_the_hole's_images_already_included_eV": 2.66}}, {"line": "C 1s", "atom": "C3", "which_is": "C in AlMe3, bonded to 3 H and Al", "atoms_like_it_with_itself": 1, "bond_lengths_ang": {"H": [1.1, 1.1, 1.1], "Al": [2.01]}, "height_over_the_clean_face's_outermost_heavy_atom_ang": 1.6, "binding_energy_eV": {"r²SCAN": 288.65, "HSE06": 288.68, "PBEsol": 288.72}, "shifts": [{"from": "free AlMe3's C bonded to 3 H and Al", "eV": {"r²SCAN": -0.8, "HSE06": -0.8, "PBEsol": -0.82}, "initial-state_part_in_r²SCAN_eV": -0.06, "final-state_part_in_r²SCAN_eV": -0.74}], "in_r²SCAN": {"bader_charge_without_and_with_the_hole_e": [-0.62, -1.33], "species'_gain_of_bader_electrons_with_the_hole": 0.07, "correction_for_the_hole's_images_already_included_eV": 2.54}}, {"line": "O 1s", "atom": "O4", "which_is": "surface O bonded to H and Si, and to Al of the species", "atoms_like_it_with_itself": 1, "bond_lengths_ang": {"H": [1.01], "Si": [1.63], "species Al": [1.99]}, "hydrogen_bonds": ["donated to O, 1.55 Å from the H"], "height_over_the_clean_face's_outermost_heavy_atom_ang": -0.1, "binding_energy_eV": {"r²SCAN": 538.74, "HSE06": 538.72, "PBEsol": 538.67}, "shifts": [{"from": "the substrate's own line", "eV": {"r²SCAN": 0.54, "HSE06": 0.55, "PBEsol": 0.51}, "initial-state_part_in_r²SCAN_eV": 0.33, "final-state_part_in_r²SCAN_eV": 0.21}], "in_r²SCAN": {"bader_charge_without_and_with_the_hole_e": [-1.57, -0.92], "correction_for_the_hole's_images_already_included_eV": 2.39}}], "agreement_of_the_functionals": {"shifts_whose_sign_they_agree_on": 4, "shifts_whose_sign_they_disagree_on": 0, "their_mean_span": "0.04 eV, or 3% of the shifts' mean size"}, "clean_face's_top_atoms'_binding_energies_in_r²SCAN_eV": ["O bonded to H and Si, 0.0 Å deep: 537.80", "O bonded to H and Si, 0.4 Å deep: 538.92", "O bonded to 2 Si, 2.8 Å deep: 538.15"], "structure": {"about": "In Å, with z along the outward normal. The atoms with lines are numbered, and the rest of the species and the slab's nearest atoms follow.", "cell_ang": [[12.048, 0.0, 0.0], [-0.184, 12.041, 0.0], [0.0, 0.0, 25.0]], "atoms": ["Al1 0.00 0.00 0.00", "C2 -1.10 1.22 1.07", "C3 1.93 0.52 -0.17", "O4 -0.61 0.45 -1.84", "H 2.15 1.47 0.33", "H 2.26 0.65 -1.21", "H 2.58 -0.22 0.30", "C -0.34 -1.94 0.07", "H -0.11 -2.31 1.07", "H 0.27 -2.53 -0.62", "H -1.38 -2.20 -0.12", "H -0.81 1.21 2.12", "H -1.00 2.26 0.74", "H -2.16 0.97 1.03", "H -0.37 1.40 -2.05", "Si -0.56 -0.54 -3.14", "H 3.08 -1.04 -1.46", "H 1.27 2.59 -1.96", "O 0.39 2.71 -2.37", "O -0.83 0.41 -4.45", "H 3.86 2.69 -1.55", "O -1.73 -1.63 -3.03", "O 3.12 2.99 -2.09", "O 0.80 -1.42 -3.15", "O 3.28 -1.67 -2.16", "O -0.65 -4.15 -3.09", "H 0.25 -3.99 -3.40", "Si 2.36 -1.71 -3.48", "O 2.76 -0.57 -4.55"]}, "run_times": ["the ground state of a slab in VASP, in PBEsol and then r²SCAN and then HSE06, with its answer to a field (114 atoms): 959 s on 16 vCPUs (AMD EPYC).", "a core hole of a slab in VASP, in PBEsol and then r²SCAN and then HSE06, 4 runs (114 atoms): 563 to 928 s each on 16 vCPUs (AMD EPYC, Intel Xeon)."]}